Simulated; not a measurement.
{"formula": "Nb3Ru", "space_group": "Fm-3m", "property": "orbital make-up of the electronic states", "method": {"name": "r²SCAN, with Löwdin's projections of the states", "program": "our DFT code", "known_error": "In our tests on 61 crystals, our DFT code and VASP agreed within 0.05 eV on a centre and 1 point on a share nine times in ten, but another choice of orbitals often changes a share by 10 to 60% of itself, and typically moves a centre by 0.1 eV, or by 0.3 for an early metal's d and 0.7 for a metal's p."}, "notes": ["Our DFT code projects the states on free atoms' orbitals, made orthogonal by Löwdin's method, and our own script averages over energy, so counts and shares are approximate.", "A shell's centre is the mean energy of the middle 80% of its filled states, over all its element's atoms, and its marks are the means around their 10% and 90% points. Its count includes its share of the bonds, so a formally empty shell has one too.", "Energies are from the Fermi level, and states are counted down to −12 eV, or −17 for Nb 4d. A shell may have gaps between its marks, so its centre is a mean and needn't be a level. Weight in a distant band can pull a mark far out, and the centre too.", "Densities of states are of both spins, and are converged to about 5%, except beside narrow peaks and in dips. Those at the Fermi level are averaged over about 0.1 eV, so beside a steep edge they take in its tail.", "The rest of the states lies in shells that aren't named, such as most elements' outer s, or in no orbital, as between the atoms. Most metals' empty p shells aren't projected on, so their neighbours' counts and shares take in part of that weight."], "values": {"filled_shells": {"Nb 4d": {"electrons_per_atom": 4.2, "centre_eV": -2.17, "lower_mark_eV": -4.1, "upper_mark_eV": -0.6}, "Ru 4d": {"electrons_per_atom": 7.2, "centre_eV": -2.88, "lower_mark_eV": -4.1, "upper_mark_eV": -1.0}}, "states_at_the_fermi_level_per_eV_per_atom": 0.57, "mean_states_per_eV_per_atom_in_ranges_from_the_fermi_level": {"−1.5 to 0 eV": 1.14, "−0.3 to 0 eV": 0.65, "0 to 0.3 eV": 0.53, "0 to 1.5 eV": 0.84}, "shares_at_the_fermi_level_percent": {"Nb 4d": 63, "Ru 4d": 24, "the rest": 13}, "states_at_the_fermi_level_per_eV_per_atom_of_its_element": {"Nb 4d": 0.48, "Ru 4d": 0.54}}, "structure": {"cell": {"a": 6.431}, "sites": [["Nb", "4a", 0, 0, 0], ["Nb", "8c", 0.25, 0.25, 0.25], ["Ru", "4b", 0.5, 0.5, 0.5]], "relaxed_in": "r²SCAN", "starting_structure": "a calculated one from the Alexandria database"}, "ground_state": {"method": "r²SCAN", "program": "our DFT code", "energy_above_hull_meV_per_atom": 14, "magnetic_order": "none"}, "notes_on_the_results": {"notes": ["Within 1.5 eV of the Fermi level the density of states, per eV and atom and averaged over about 0.1 eV, is highest (1.88) at the upper end of that range. Within 1.5 eV of the Fermi level it is lowest (0.23) at +0.50 eV.", "The remaining notes are on the crystal's structure and ground state.", "The crystal lies 14 meV per atom above another structure of this formula, one from OQMD in space group P4/mmm."]}, "run_times": {"this_property": ["Our DFT code, r²SCAN single point with density of states (4 atoms, 10×10×10 k-mesh, 18×18×18 k-mesh for the density of states): 16 s on 4 vCPUs (Intel Xeon)."]}}